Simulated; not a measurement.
{"formula": "ScZr3F15", "space_group": "R-3c", "property": "band gap", "method": {"name": "HSE06, without phonons or spin–orbit coupling, but for the values that name the coupling", "program": "dft"}, "notes": ["HSE06's band edges were sought on its k-mesh, at points where the ground state's bands lie at or near their edges, and where its own levels pointed to a narrower gap. So a place that symmetry doesn't fix is usually taken from those bands, and is only rough.", "Coordinates of k are in the reciprocal axes of the conventional cell."], "values": {"band_gap_eV": 7.89, "gap_type": "indirect, but nearly direct", "valence_top_at": "near k = (0.33, 0, 0.21)", "conduction_bottom_at": "Γ", "least_direct_gap_eV": 7.9, "least_direct_gap_at": "Γ", "band_gap_with_spin_orbit_eV": 7.89}, "structure": {"cell": {"a": 12.08, "c": 11.095}, "sites": [["Sc", "6a", 0, 0, 0.25], ["Zr", "18e", 0.4308, 0, 0.25], ["F", "18e", 0.7088, 0, 0.25], ["F", "36f", 0.0547, 0.4783, 0.6235], ["F", "36f", 0.077, 0.1584, 0.1448]], "relaxed_in": "r²SCAN", "starting_structure": "a guess, made by putting other elements into another crystal's structure, and relaxing or resizing it with learned potentials"}, "ground_state": {"method": "r²SCAN", "program": "dft", "energy_above_hull_meV_per_atom": 0, "band_gap_eV": 6.3, "magnetic_order": "none"}, "notes_on_the_results": {"notes": ["At their nearest, the two edges' k-points lie 0.23 Å⁻¹ apart.", "Spin–orbit coupling doesn't change the gap in r²SCAN on this structure, and so is taken not to change HSE06's."], "on_the_method": {"known_error": "In our tests on 19 halides to which it gave over 6 eV, HSE06 was 2 eV narrower than the measured gap on average."}}, "run_times": {"this_property": ["HSE06 single point with band energies (38 atoms, 3×3×3 k-mesh, bands at 4 k-points): 55 s on 16 vCPUs (AMD EPYC).", "r²SCAN+SOC single point with band energies (38 atoms, 3×3×3 k-mesh, with a search for the band edges over many further k-points): 21 s on 16 vCPUs (AMD EPYC).", "Together these used 20 vCPU-minutes.", "Of these, the runs added for a study of the band edges with spin–orbit coupling (methods run: r²SCAN+SOC) used 5.6 vCPU-minutes.", "A calculation may also rest on runs that weren't added for it."]}}